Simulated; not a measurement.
{"material": "amorphous Zr₄₇Hf₂₉Y₁₉Ti₅ oxide", "family": "amorphous high-κ oxides", "design": {"base": "Zr", "second": "Hf", "second_percent": 29, "third": "Y", "third_percent": 19, "fourth": "Ti", "fourth_percent": 5, "nitrogen": 0}, "nominal_atomic_percent": {"Hf": 9.98, "O": 65.58, "Ti": 1.72, "Y": 6.54, "Zr": 16.18}, "method": "The learned potential PET-MAD-S 1.6 cooled 6 melts of about 99 atoms (starting temperature 4200 to 4500 K) at 91 to 99 K/ps, with its pressure corrected to DFT's, to 45% of their starting temperature, and then to 300 K in a few ps. r²SCAN+rVV10 then relaxed each glass's atoms and volume at 0 K. Springs kept the hot anions from pairing. So fast a quench leaves more disorder than a real glass has, and the composition may really crystallise or unmix. VASP then calculated the cells in r²SCAN+rVV10 at one k-point, without spin. A cell counts as relaxed if no force is over 0.15 eV/Å. A learned potential proposes how the ions follow a strain or a field, and directions in which it slides are pinned. That can leave one cell's modulus a fifth too high. The moduli are Voigt's averages, an upper bound. Neighbours are counted within 1.32 times the cation's usual distance to its three nearest anions, and their means are over the cations. The mean bond length averages each kind of bond's median. The formation energy is from the elements' crystals and molecules, whose runs had their own cutoff and k-meshes, with no correction. The electrons' responses are plain r²SCAN's. The spectrum is of independent electrons on a finer mesh, with the empty bands raised by HSE06's shift. Tauc's line is fitted where α is 30,000 to 200,000 per cm, and no gap is given where it ends well below the cells' lowest transitions. The index is at 633 nm, from ε∞ in a finite field, with that spectrum's dispersion.", "check_against_measurements": {"summary": "Against measurements on dense films and bulk glasses of oxides and oxynitrides, this method's mean error, and its root-mean-square error in a change, were: density 1% low and 5% (45 cases); Young's modulus 18% low and 21% (29 cases); index 1% high and 3% (34 cases); dielectric constant κ 3% low and 37% (76 cases); Tauc gap 13% low and 23% (31 cases, and 1 with no value). Over amorphous materials of all sorts, they were 1% high and 2% for 50 bond lengths, and 1% high and 13% for 53 coordination numbers. No formation energy or thermal conductivity was compared.", "properties": {"density": {"bar": "met", "least_change_taken_as_resolved": "12%"}, "Young's modulus": {"bar": "missed, with an error in a change of 21% (23% among films), against a bar of 11% and 64% for predicting no change", "least_change_taken_as_resolved": "26%"}, "refractive index": {"bar": "missed, with an error in a change of 4.1% among films, against a bar of 3.5% and 19% for predicting no change", "least_change_taken_as_resolved": "7%"}, "dielectric constant κ": {"bar": "missed, with an error in a change of 37% (45% among films), against a bar of 15% and 90% for predicting no change", "least_change_taken_as_resolved": "57%"}, "Tauc gap": {"bar": "missed, with an error in a change of 23%, against a bar of 9% and 39% for predicting no change", "least_change_taken_as_resolved": "26%"}, "mean bond length": {"bar": "missed, with an error in a change of 2.7% among films, against a bar of 2% and 22% for predicting no change", "least_change_taken_as_resolved": "4%"}, "mean coordination number": {"bar": "missed, with an error in a change of 13% (15% among films), against a bar of 10% and 69% for predicting no change", "least_change_taken_as_resolved": "17%"}}}, "known_limit": "In the comparison with measurements, five of nine films with much La or Zr had a calculated κ of 1.6 to 1.8 times the measured one, though two of LaLuO₃ had a third too little. So a rise in κ that comes from adding either may not be real.", "density_g_per_cm3": {"mean": 6.622, "standard_error": 0.1, "cells": 6}, "youngs_modulus_gpa": {"mean": 142.014, "standard_error": 8.308, "cells": 6}, "refractive_index": {"mean": 2.144, "standard_error": 0.024, "cells": 4}, "static_dielectric_constant": {"mean": 22.332, "standard_error": 1.375, "cells": 4}, "tauc_gap_ev": {"mean": 4.848, "standard_error": 0.062, "cells": 4}, "mean_coordination": {"mean": 6.585, "standard_error": 0.09, "cells": 6}, "mean_bond_length_angstrom": {"mean": 2.153, "standard_error": 0.007, "cells": 6}, "formation_energy_ev_per_atom": {"mean": -3.711, "standard_error": 0.01, "cells": 6}, "reuss_lower_bound_on_youngs_modulus_gpa": 129.263, "neighbours": {"Hf": {"O": {"number": 6.583, "median_distance_angstrom": 2.114}}, "O": {"Hf": {"number": 1.01, "median_distance_angstrom": 2.114}, "Ti": {"number": 0.148, "median_distance_angstrom": 1.899}, "Y": {"number": 0.67, "median_distance_angstrom": 2.309}, "Zr": {"number": 1.624, "median_distance_angstrom": 2.136}}, "Ti": {"O": {"number": 5.273, "median_distance_angstrom": 1.899}}, "Y": {"O": {"number": 6.895, "median_distance_angstrom": 2.309}}, "Zr": {"O": {"number": 6.615, "median_distance_angstrom": 2.136}}}, "spectrum": {"note": "Near and below the gap it includes the defect states that so fast a quench leaves.", "photon_energy_ev": [3.8, 4.3, 4.8, 5.3, 5.8, 6.3, 6.8, 7.3, 7.8], "epsilon_2": [0.0, 0.001, 0.039, 0.272, 0.899, 1.885, 3.19, 4.378, 5.153]}, "notes_on_the_results": {"remarks": ["HSE06's highest filled and lowest empty levels at Γ, which may be a defect's, lie 4.52, 4.46, 4.94, 4.91 eV apart in the cells. It puts the six levels on each side of the gap 1.20 eV further apart, on average, than r²SCAN does.", "Tauc's line is fitted to the cells' mean r²SCAN spectrum of independent electrons, raised by that much, where α is 30,000 to 200,000 cm⁻¹. α first reaches 10,000 cm⁻¹ at 4.95 eV and 100,000 cm⁻¹ at 5.80 eV.", "The cells' own indices are 2.209, 2.147, 2.101, 2.119, and those cells' mean density is 6.653 g/cm³."]}, "run_times": ["melt and quench on the learned potential PET-MAD-S 1.6 (with VASP's single points, to correct its pressure), 6 runs (99 to 101 atoms): 4,647 to 5,883 s each on 4 vCPUs (AMD EPYC, Intel Xeon).", "r²SCAN+rVV10 relaxation in VASP, 6 runs (99 to 101 atoms): 387 to 1,672 s each on 16 vCPUs (AMD EPYC).", "r²SCAN response to a field in VASP, 4 runs (99 to 101 atoms): 1,125 to 1,532 s each on 16 vCPUs (AMD EPYC, Intel Xeon).", "r²SCAN+rVV10 force constants in VASP, 4 runs (99 to 101 atoms): 576 to 1,361 s each on 16 vCPUs (AMD EPYC, Intel Xeon).", "r²SCAN+rVV10 elastic constants in VASP, 6 runs (99 to 101 atoms): 805 to 1,313 s each on 16 vCPUs (AMD EPYC, Intel Xeon).", "HSE06 levels in VASP, 4 runs (99 to 101 atoms): 236 to 423 s each on 16 vCPUs (AMD EPYC, Intel Xeon).", "r²SCAN optical spectrum in VASP, 4 runs (99 to 101 atoms): 1,085 to 1,341 s each on 16 vCPUs (AMD EPYC)."]}